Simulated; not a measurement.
{"formula": "Al2TeSe2", "space_group": "I4_1md", "property": "Pockels effect", "method": {"name": "r²SCAN perturbation theory for χ⁽²⁾, the Raman tensors and the Born charges, and r²SCAN+rVV10 finite displacements for the vibrations at Γ, in a clamped cell at 0 K and at low optical frequency", "program": "The DFT code for χ⁽²⁾, the Raman tensors and the refractive indices for the vibrations, the Born charges and the clamped permittivity for the crystal's structure, with our own scripts for combining those by Veithen, Gonze and Ghosez's formula", "known_error": "In our tests on ten bulk crystals with gaps over 1.5 eV in r²SCAN, a main entry was typically 16% from the measured one and 0.6 to 1.3 times it, but three or four times off against films of AlN and GaN, and other entries were rougher."}, "notes": ["r is in Voigt's notation, with x, y and z along a, b and c. Symmetry gives the entries that aren't listed, and all change sign in the inverted crystal.", "Each largest value is over all polarisations of the light and directions of the field. The field's sense, which isn't given, is the one that makes r positive, and its parts' signs follow that.", "A field E changes the refractive index n by −n³rE/2.", "The values leave out spin–orbit coupling.", "The remaining notes are on the crystal's structure and ground state.", "The gap in r²SCAN+rVV10 is typically 20 to 30% too narrow, by our tests.", "With spin–orbit coupling a gap in r²SCAN+rVV10 is usually too narrow, so it needn't be nearer the real one than the gap without."], "values": {"largest_r_pm_per_V": 0.85, "largest_n3r_pm_per_V": 10.4, "largest_n3r_over_the_permittivity_along_the_field_pm_per_V": 1.52, "of_the_largest_r": {"light_polarised": "along c", "field": "along c", "electrons_part_pm_per_V": 0.63, "ions_part_pm_per_V": 0.22, "clamped_permittivity_along_the_field": 6.84, "vibrations_that_give_most": [{"frequency_cm-1": 119, "part_pm_per_V": 0.77, "kinetic_energy": "50% on Te, 38% on Se and 12% on Al"}, {"frequency_cm-1": 177, "part_pm_per_V": -0.34, "kinetic_energy": "84% on Se"}, {"frequency_cm-1": 315, "part_pm_per_V": -0.19, "kinetic_energy": "75% on Al and 25% on Se"}]}, "r_pm_per_V": {"r33": -0.85, "r51": -0.49, "r13": -0.16}, "electrons_parts_pm_per_V": {"r33": -0.63, "r51": 0.12, "r13": 0.12}, "ions_parts_pm_per_V": {"r33": -0.22, "r51": -0.62, "r13": -0.28}, "refractive_indices_for_light_polarised": {"across c": 2.366, "along c": 2.302}}, "structure": {"cell": {"a": 7.27, "c": 10.669}, "sites": [["Al", "8b", 0, 0.2213, 0], ["Te", "4a", 0, 0, 0.6017], ["Se", "8b", 0, 0.25, 0.2249]], "relaxed_in": "r²SCAN+rVV10", "starting_structure": "a calculated one, made by putting other elements into a structure from the Materials Project or the Crystallography Open Database and relaxing it with the learned potential PET-OMat"}, "ground_state": {"method": "r²SCAN+rVV10", "program": "dft", "energy_above_hull_meV_per_atom": 0, "magnetic_order": "none"}, "notes_on_the_results": {"notes": ["The electrons' response keeps r²SCAN's own gap, which is about 3.0 eV on its k-mesh, though a mesh can miss the band edges. The cell is clamped, as above its acoustic resonances, so the part that a piezoelectric strain adds is left out.", "The product n³r is largest for about the same light and field as r.", "The ratio of n³r to the clamped permittivity along the field is largest for about the same light and field as r.", "The structure was relaxed with older ones. The vibrations and the Born charges have the older ones too."]}, "run_times": {"this_property": ["r²SCAN+rVV10 finite-difference Γ-point phonons with their ground state (10 atoms, 75 k-points): 52 s on 16 vCPUs (Intel Xeon).", "r²SCAN DFPT permittivity and Born charges with their ground state (10 atoms, 75 k-points, further k-points of its own for the field's response): 16 s on 16 vCPUs (AMD EPYC).", "r²SCAN DFPT Raman tensors and χ⁽²⁾ with their ground state (10 atoms, 3×3×3 k-mesh, further k-points of its own for the field's response): 1.7 min on 16 vCPUs (Intel Xeon).", "Together these used 45 vCPU-minutes."]}}